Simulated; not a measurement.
{"formula": "HfCoGa2", "space_group": "I4mm", "property": "optical response and colour of a metal", "method": {"name": "r²SCAN", "program": "dft", "known_error": "In our tests on 21 metals, its reflectance near 633 nm missed the measured one by 4 percentage points in the median, but by 19 to 28 in copper, TiN and AuAl₂, and in an earlier test by 38 in VN."}, "notes": ["The spectrum is that of independent particles, without local fields or spin–orbit coupling. The free electrons' damping isn't calculated, but taken as 0.1 eV. The transitions between bands are smeared by 0.1 eV, and their lifetimes, which would smooth peaks and dips, are left out.", "A reflectance is a flat surface's at normal incidence, and the colour is that of its mirror reflection in daylight. They and ε are means over polarisations. The film is free-standing and has that mean ε, and the sunlight is AM1.5G. The sphere is far smaller than the wavelength, and a value for a range is a mean over photon energy.", "The lowest plasmon is taken as the first energy at which ε₁ rises through zero with an ε₂ under 2, or under 5 if that zero is sharp. The strongest peak of energy loss can lie far higher. Over 8 eV ε₁ often grazes zero, so the plasmon can be many eV wide, and another zero could have counted. Its energy hasn't been tested against measurement."], "values": {"unscreened_plasma_energy_of_free_electrons_eV": 1.26, "least_unscreened_plasma_energy_over_polarisations_eV": 0.94, "polarisation_of_plasmon_and_onset": "across c", "lowest_plasmon_eV": 17.35, "interband_onset_eV": null, "reflectance_percent": {"450 nm": 51, "550 nm": 50, "633 nm": 51, "650 nm": 51}, "permittivity_at_633_nm": {"ε1": 10, "ε2": 23}, "interband_ε2": {"0.5 eV": 59, "0.75 eV": 37, "1 eV": 31, "1.25 eV": 22, "1.5 eV": 21, "2 eV": 22, "3 eV": 20, "5 eV": 12}, "colour_CIELAB": {"L*": 76, "a*": 1, "b*": -1, "C*": 1}, "sunlight_absorbed_by_an_opaque_piece_percent": 48, "daylight_through_a_10_nm_film_percent": 20, "width_of_hyperbolic_range_eV": 0.0, "absorption_of_a_small_sphere_in_water_um2_per_um3": {"400 to 700 nm": 9.8, "700 to 1350 nm": 4.3}, "mean_interband_ε2_from_800_to_2500_nm": 31}, "structure": {"cell": {"a": 12.147, "c": 8.051}, "sites": [["Hf", "2a", 0, 0, 0], ["Hf", "2a", 0, 0, 0.4637], ["Hf", "8c", 0.2006, 0.2006, 0.5814], ["Hf", "8d", 0.2807, 0, 0.0694], ["Co", "4b", 0, 0.5, 0.3433], ["Co", "8c", 0.1627, 0.1627, 0.9266], ["Co", "8d", 0.2162, 0, 0.433], ["Ga", "8c", 0.1317, 0.1317, 0.2376], ["Ga", "8d", 0.1617, 0, 0.7445], ["Ga", "8d", 0.3838, 0, 0.5939], ["Ga", "16e", 0.1399, 0.3516, 0.3328]], "relaxed_in": "r²SCAN", "starting_structure": "a measured one from the Crystallography Open Database"}, "ground_state": {"method": "r²SCAN", "program": "dft", "energy_above_hull_meV_per_atom": 0, "magnetic_order": "none"}, "notes_on_the_results": {"notes": ["The free electrons' plasma energy is 1.26 eV (1.4 across c and 0.9 along c). The plasmon is given for light polarised across c, where the crystal conducts best. That polarisation's ε₁ first rises through zero at 3.51 eV, but with an ε₂ of 17 that is too damped to count as a plasmon. The lowest zero that is sharp, or has little loss, is the plasmon at 17.35 eV.", "For light polarised across c, the ε₂ of the transitions between bands is already over 1 at 0.3 eV, the lowest energy that is looked at, so no onset is given. A clear window, in which it stays under 1 just above the plasmon, is looked for only where the plasmon lies under 5 eV.", "The absorption of a small sphere of it in water has no strong, clear peak between 0.5 and 5 eV, but rises to 44 μm² per μm³ by 5 eV. The sphere's plasmon needs ε₁ near −3.5 and a small ε₂.", "From 3.91 eV to 4.34 eV, ε₁ is negative for one polarisation and positive for another, and that is the widest of several such stretches. But to count as hyperbolic it has to be larger in size than ε₂ in both, and no such range is 0.05 eV wide. Within that stretch it comes nearest at 4.04 eV, where ε is −0.45 + 15i across c and 1.1 + 15i along c."]}, "run_times": {"this_property": ["r²SCAN single point with independent-particle optics (40 atoms, 108 k-points, 54-point k-mesh for the optics, 629 bands, k·p interpolation between the k-points): 3.4 min on 16 vCPUs (AMD EPYC)."]}}